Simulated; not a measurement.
{"formula": "Ca3Pt2Zn9", "space_group": "Immm", "property": "electric field gradients and quadrupole couplings", "method": {"name": "r²SCAN", "program": "dft", "known_error": "These runs use's own PAW data, which differ from the ground state's."}, "notes": ["The gradients are for atoms at rest. Vzz is the tensor's principal value of largest size. A coupling is the size of eQVzz/h, for the isotope's tabulated quadrupole moment Q (Stone, IAEA, INDC(NDS)-0833, 2021). A site's number counts its element's sites in the structure's order.", "Spin–orbit coupling is left out, which can move the gradients at and beside Pt. In our tests it moved some heavy elements' by next to nothing, and Bi's in Bi₂Se₃ by over half.", "We haven't compared a gradient at Pt with measurement, so the known error doesn't cover it."], "caution": "Some of these results are doubtful; see the notes after them.", "values": {"sites": {"Ca1": {"Vzz_1e21_V_per_m2": -1.27, "asymmetry": 0.14, "isotope": "43Ca", "quadrupole_coupling_size_MHz": 1.25, "highest_NQR_line_MHz": 0.268}, "Ca2": {"Vzz_1e21_V_per_m2": 0.73, "asymmetry": 0.79, "isotope": "43Ca", "quadrupole_coupling_size_MHz": 0.722, "highest_NQR_line_MHz": 0.145}, "Pt": {"Vzz_1e21_V_per_m2": 18.9, "asymmetry": 0.62, "Vzz_axis": "along b"}, "Zn1": {"Vzz_1e21_V_per_m2": 0.77, "asymmetry": 0.21, "isotope": "67Zn", "quadrupole_coupling_size_MHz": 2.29, "highest_NQR_line_MHz": 0.68}, "Zn2": {"Vzz_1e21_V_per_m2": 6.91, "asymmetry": 0.59, "isotope": "67Zn", "quadrupole_coupling_size_MHz": 20.4, "highest_NQR_line_MHz": 5.77}, "Zn3": {"Vzz_1e21_V_per_m2": -4.88, "asymmetry": 0.35, "isotope": "67Zn", "quadrupole_coupling_size_MHz": 14.4, "highest_NQR_line_MHz": 4.22}}}, "structure": {"cell": {"a": 4.279, "b": 9.026, "c": 12.964}, "sites": [["Ca", "2a", 0, 0, 0], ["Ca", "4i", 0, 0, 0.3108], ["Pt", "4h", 0, 0.2076, 0.5], ["Zn", "2d", 0.5, 0, 0.5], ["Zn", "8l", 0, 0.28, 0.1229], ["Zn", "8l", 0, 0.3548, 0.3266]], "relaxed_in": "r²SCAN", "starting_structure": "a calculated one from the Alexandria database"}, "ground_state": {"method": "r²SCAN", "program": "dft", "energy_above_hull_meV_per_atom": 39, "magnetic_order": "none"}, "notes_on_the_results": {"notes": ["By Löwdin's projections in the DFT code, Pt's d orbitals hold 9.32 electrons, and dxy + dx²−y² − (dxz + dyz)/2 − dz² is −0.05, with z along the axis of Vzz. These counts move charge from anions to cations, so they compare only between sites with like neighbours, and to about 0.03 electron. A positive imbalance makes Vzz more positive, but uneven p orbitals, which aren't counted, often outweigh it.", "The gradient at Pt is what is left of large parts that cancel.", "At Ca1, Ca2, Zn1, Zn2 and Zn3, a coarser mesh of k-points may change the gradient by up to a quarter, or by 0.04 × 10²¹ V/m² where it is small."]}, "run_times": {"this_property": ["r²SCAN single point with electric field gradients (14 atoms, 768 k-points): 1.7 min on 4 vCPUs (Intel Xeon).", "r²SCAN single point with electric field gradients on a coarser k-mesh as a check (14 atoms, 400 k-points): 25 s on 4 vCPUs (Intel Xeon).", "r²SCAN single point (14 atoms, 400 k-points): 19 s on 16 vCPUs (AMD EPYC).", "Together these used 13 vCPU-minutes."]}}